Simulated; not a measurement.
{"formula": "Na3Ni2HfO6", "space_group": "C2/m", "property": "band gap", "method": {"name": "HSE06, without phonons or spin–orbit coupling", "program": "dft", "known_error": "In our tests on 44 magnetic insulators of 3d metals, HSE06 missed the measured gap, mostly an edge of absorption, by 0.7 eV on average, and was usually too wide."}, "notes": ["Whether the gap is direct is judged in the zone of the magnetic cell, which is twice as large as the crystal's primitive cell and folds its bands.", "HSE06 can hold up moments and open a false gap in a compound that is really a metal, as many with one d electron or a mixed valence are.", "The remaining notes are on the crystal's structure and ground state.", "r²SCAN+U can choose the wrong magnetic order, or give one to a crystal that really has none."], "caution": "The crystal's structure or ground state is in some doubt; see the notes after the results.", "values": {"band_gap_eV": 0.42, "gap_type": "indirect", "least_direct_gap_eV": 0.49, "sizes_of_the_largest_moments_within_atomic_spheres_μB": {"Ni": 1.47}}, "structure": {"cell": {"a": 5.342, "b": 9.036, "c": 5.694, "beta": 108.78}, "sites": [["Na", "2a", 0, 0, 0], ["Na", "4g", 0, 0.3267, 0], ["Ni", "4h", 0, 0.1682, 0.5], ["Hf", "2d", 0, 0.5, 0.5], ["O", "4i", 0.2263, 0, 0.6994], ["O", "8j", 0.2286, 0.3304, 0.7087]], "relaxed_in": "r²SCAN+U (U = 2.4 eV on Ni)", "starting_structure": "a calculated one from the Alexandria database"}, "ground_state": {"method": "r²SCAN+U", "program": "dft", "energy_above_hull_meV_per_atom": 47, "band_gap_eV": 0.0, "band_gap_with_spin_orbit_eV": 0.0, "magnetic_order": "antiferromagnetic", "kind_of_order_is_decided_in_this_method": false}, "notes_on_the_results": {"notes": ["The remaining notes are on the crystal's structure and ground state.", "The magnetic order is undecided, since the lowest states are too close to rank with confidence.", "The crystal comes out as a metal with its U, which suits insulators: a U favours moments, and an order of charges or orbitals that would open a gap can be missed."]}, "run_times": {"this_property": ["HSE06 single point with band energies, 3 runs (24 atoms, 60 k-points, bands at 9 k-points, spin-polarised): 1.7 to 2.4 min each on 16 vCPUs (Intel Xeon), summing to 6.2 min.", "PBEsol+U single point, 2 runs (24 atoms, 12 k-points, spin-polarised): 10 to 30 s each on 4 vCPUs (Intel Xeon).", "PBEsol+U search for the lowest filling of the orbitals (24 atoms, 12 k-points, spin-polarised, light settings): 89 s on 4 vCPUs (Intel Xeon).", "Together these used 1.8 vCPU-hours."]}}